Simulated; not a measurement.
{"formula": "Ni2RhSe2", "space_group": "P-1", "property": "electric field gradients and quadrupole couplings", "method": {"name": "r²SCAN", "program": "our DFT code", "known_error": "In our tests on 74 crystals, 83 quadrupole couplings of various elements lay typically 10% from the measured ones, and within 25% four times in five, though small ones can be far off."}, "notes": ["The gradients are for atoms at rest. Vzz is the tensor's principal value of largest size. A coupling is the size of eQVzz/h, for the isotope's tabulated quadrupole moment Q (Stone, IAEA, INDC(NDS)-0833, 2021). A site's number counts its element's sites in the structure's order."], "caution": "Some of these results are doubtful; see the notes after them.", "values": {"sites": {"Ni1": {"Vzz_1e21_V_per_m2": -1.61, "asymmetry": 0.23, "Vzz_axis": "at 62° to its shortest bond (to Se)", "isotope": "61Ni", "quadrupole_coupling_size_MHz": 6.3, "highest_NQR_line_MHz": 3.18}, "Ni2": {"Vzz_1e21_V_per_m2": -2.01, "asymmetry": 0.92, "Vzz_axis": "at 29° to its shortest bond (to Se)", "isotope": "61Ni", "quadrupole_coupling_size_MHz": 7.88, "highest_NQR_line_MHz": 4.47}, "Rh": {"Vzz_1e21_V_per_m2": -1.3, "asymmetry": 0.78}, "Se1": {"Vzz_1e21_V_per_m2": 7.17, "asymmetry": 0.96}, "Se2": {"Vzz_1e21_V_per_m2": -6.35, "asymmetry": 0.4}}}, "structure": {"cell": {"a": 5.364, "b": 5.815, "c": 6.097, "alpha": 116.29, "beta": 113.49, "gamma": 93.7}, "sites": [["Ni", "2i", 0.037, 0.2464, 0.2142], ["Ni", "2i", 0.4009, 0.0316, 0.7791], ["Rh", "2i", 0.2537, 0.4808, 0.0073], ["Se", "2i", 0.1659, 0.9079, 0.2908], ["Se", "2i", 0.3384, 0.6017, 0.6972]], "relaxed_in": "r²SCAN", "starting_structure": "a calculated one from the Alexandria database"}, "ground_state": {"method": "r²SCAN", "program": "our DFT code", "energy_above_hull_meV_per_atom": 142, "magnetic_order": "none"}, "notes_on_the_results": {"notes": ["By Löwdin's projections, Ni1's d orbitals hold 8.91 electrons, and dxy + dx²−y² − (dxz + dyz)/2 − dz² is −0.10, with z along the axis of Vzz; Ni2's d orbitals hold 8.91 electrons, and dxy + dx²−y² − (dxz + dyz)/2 − dz² is +0.01, with z along the axis of Vzz. These counts move charge from anions to cations, so they compare only between sites with like neighbours, and to about 0.03 electron. A positive imbalance makes Vzz more positive, but uneven p orbitals, which aren't counted, often outweigh it.", "The gradient at Ni1 and Ni2 is less sure than the known error says. In our repeats of gradients over 0.3 × 10²¹ V/m² that passed our other checks, our DFT code's and VASP's sizes differed by over a quarter at 17 of 48 sites of Ni and 12 of 44 of Ir, against 4% of all others.", "At Rh, Se1 and Se2, a coarser mesh of k-points may change the gradient by up to a quarter, or by 0.04 × 10²¹ V/m² where it is small.", "Where the asymmetry is near 1, Vzz's sign and axis say little."]}, "run_times": {"this_property": ["Our DFT code, r²SCAN single point with electric field gradients, 2 runs (10 atoms): 93 s (1,320 k-points) and 3.0 min (2,730 k-points) on 16 vCPUs (Intel Xeon).", "Our DFT code, r²SCAN single point (10 atoms, 648 k-points): 91 s on 16 vCPUs (Intel Xeon).", "Together these used 98 vCPU-minutes."]}}